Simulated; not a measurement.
{"conductor": "W (bcc)", "space_group": "Im-3m (229)", "shape": "a free-standing (110) film", "atoms_in_the_bare_cut's_repeat": "W5", "cover_on_the_upper_face": "O", "nominal_thickness_nm_at_r²SCAN's_lattice": 1.12, "series": ["The (110) films of W (bcc), with O on the upper face", "Covers on the 1.12 nm (110) film of W (bcc)"], "about": "The ballistic conductance counts the channels that are open along the current, with the atoms at rest. It's the most that this perfect periodic structure could pass, with ideal contacts, and isn't a resistivity: a real line conducts far less once it's longer than a mean free path, and roughness can scatter its surface's states most.", "method": "Plane-wave PAW DFT in VASP, in r²SCAN, PBEsol, RPBE and PBEsol+SOC, at 450 eV, with the datasets O and W_sv, about 13 Å of vacuum and no dipole correction. The structure is r²SCAN's, and in PBEsol and RPBE it's scaled evenly to that method's own bulk volume, without being relaxed again. PBEsol+SOC adds spin–orbit coupling to PBEsol's converged potential, without further self-consistency. The self-consistent run, which gives the work function, has a Gaussian smearing of 0.06 eV, and k-points that span 60 Å or more. In its fixed potential we took the bands and their slopes at 165 k-points in r²SCAN. Our own script then continued each level linearly across its cell of that mesh, found the chemical potential at 300 K, and averaged the number of open channels over the electrons' energies. The bulk's values are calculated likewise, along the same direction. The nominal thickness is that of a layer that holds the conductor's atoms at the bulk's mean volume for an atom. The adsorption energy is over the bare film and half of a molecule of O2, at 0 K and with no zero-point energy, so a negative one binds. 1 fΩ m² is 10⁻¹⁵ Ω m², and one quantum is 77.5 µS.", "structure_found_by": "It's a flat cut through the crystal. It keeps r²SCAN's bulk lattice along its plane, in the shortest repeat. PBEsol relaxed all its atoms, both as cut and from a shaken start with no symmetry. The shaken one ended no lower, to within 4 meV, so r²SCAN then relaxed the other. Longer repeats and other packings weren't searched, so it needn't be the lowest form, and a real film might reconstruct or break up. One O atom in each 2 of those repeats was then set on the upper face at 6 places in turn, and the whole film was shaken and relaxed in PBEsol. Those ended up to 1.46 eV apart, and r²SCAN relaxed the lowest, in any symmetry that it nearly had and that cost it no energy. Other coverages, other orders and starts beneath the face weren't tried. The cover has one atom in every 2 repeats of the bare film, or 7.0 per nm². It's perfectly ordered, so it changes the bands but scatters nothing. Its atoms lie 3.2 Å apart, in rows that are 4.5 Å apart and run at 55° to [1-1-1] and 0° to [001]. r²SCAN's relaxation has 0.1 eV of smearing, and k-points that span 40 Å or more. With those it also tried a start with parallel moments and one with mixed signs. No moment of 0.1 μB stayed that lowers the cell by 3 meV, so the final runs start with no spin.", "tests": "Our sums gave free electrons' exact conductance within 1% in one, two and three dimensions, but they can miscount at a node or a small gap, usually upwards, unless the mesh there is very fine. Several metals' bulk conductances are within about 1% of those that a second code, our DFT code, gave by another method, and CoSi's and CuAl2's within 3%. A finer mesh moved most tested bulks' by at most about 1%. In seven films, of Cu, Ru, Mo, NiAl, MoP, CoSi and NbAs, a cutoff of 600 eV, 5 Å more vacuum, denser k-points or a finer mesh for the bands moved r²SCAN's conductance by at most 1.1%, its excess energy by 0.4% and its work function by 0.03 eV (0.7%). ", "lab_check": "The conductance hasn't been checked against measurements. The work functions missed our check, on 24 clean faces of ten elements, in films of 1.5 nm or more, against Derry, Kern and Worth's recommended values (as arXiv:1902.07811 quotes them). On average r²SCAN's were 0.28 eV (5.9%) off, PBEsol's 0.20 eV (4.2%) and RPBE's 0.41 eV (8.7%), mostly too low, where our mark was 5%. Their changes between faces were 38 to 43% off, against a mark of 35%, though about 89% had the right sign.", "results": {"r²SCAN": {"ballistic_conductance_along": {"[1-1-1]": {"in_quanta_of_2e2_over_h_per_nm_of_width": 11.7, "per_area_of_the_cross_section_per_fOhm_m2": 0.809, "the_bulk's_per_fOhm_m2": 0.834, "over_the_bulk's": 0.97, "over_the_bare_film's": 0.713, "quanta_with_the_chemical_potential_shifted_by_eV": {"-0.2": 10.6, "-0.1": 11.0, "+0.1": 12.3, "+0.2": 12.7}, "conductivity_over_the_bulk's_if_all_states_had_one_lifetime": 0.632}, "[001]": {"in_quanta_of_2e2_over_h_per_nm_of_width": 11.0, "per_area_of_the_cross_section_per_fOhm_m2": 0.76, "the_bulk's_per_fOhm_m2": 0.875, "over_the_bulk's": 0.869, "over_the_bare_film's": 0.624, "quanta_with_the_chemical_potential_shifted_by_eV": {"-0.2": 10.7, "-0.1": 10.9, "+0.1": 11.6, "+0.2": 11.5}, "conductivity_over_the_bulk's_if_all_states_had_one_lifetime": 0.599}}, "density_of_states_at_the_chemical_potential_per_eV_and_atom_of_the_conductor": 0.528, "the_bulk's_density_of_states": 0.37, "mean_of_the_two_faces'_work_functions_eV": 4.99, "adsorption_energy_eV_per_atom": -4.32}, "PBEsol": {"lengths_scaled_by": 0.9949, "ballistic_conductance_along": {"[1-1-1]": {"in_quanta_of_2e2_over_h_per_nm_of_width": 12.5, "per_area_of_the_cross_section_per_fOhm_m2": 0.868, "the_bulk's_per_fOhm_m2": 0.953, "over_the_bulk's": 0.911, "over_the_bare_film's": 0.708, "quanta_with_the_chemical_potential_shifted_by_eV": {"-0.2": 11.5, "-0.1": 11.6, "+0.1": 13.6, "+0.2": 13.7}, "conductivity_over_the_bulk's_if_all_states_had_one_lifetime": 0.602}, "[001]": {"in_quanta_of_2e2_over_h_per_nm_of_width": 12.0, "per_area_of_the_cross_section_per_fOhm_m2": 0.831, "the_bulk's_per_fOhm_m2": 0.989, "over_the_bulk's": 0.84, "over_the_bare_film's": 0.648, "quanta_with_the_chemical_potential_shifted_by_eV": {"-0.2": 11.7, "-0.1": 11.3, "+0.1": 12.4, "+0.2": 11.9}, "conductivity_over_the_bulk's_if_all_states_had_one_lifetime": 0.59}}, "density_of_states_at_the_chemical_potential_per_eV_and_atom_of_the_conductor": 0.585, "the_bulk's_density_of_states": 0.442, "mean_of_the_two_faces'_work_functions_eV": 5.01, "adsorption_energy_eV_per_atom": -4.33}, "RPBE": {"lengths_scaled_by": 1.008, "ballistic_conductance_along": {"[1-1-1]": {"in_quanta_of_2e2_over_h_per_nm_of_width": 12.0, "per_area_of_the_cross_section_per_fOhm_m2": 0.825, "the_bulk's_per_fOhm_m2": 0.862, "over_the_bulk's": 0.957, "over_the_bare_film's": 0.716, "quanta_with_the_chemical_potential_shifted_by_eV": {"-0.2": 11.0, "-0.1": 11.0, "+0.1": 13.1, "+0.2": 13.1}, "conductivity_over_the_bulk's_if_all_states_had_one_lifetime": 0.617}, "[001]": {"in_quanta_of_2e2_over_h_per_nm_of_width": 11.6, "per_area_of_the_cross_section_per_fOhm_m2": 0.794, "the_bulk's_per_fOhm_m2": 0.901, "over_the_bulk's": 0.882, "over_the_bare_film's": 0.662, "quanta_with_the_chemical_potential_shifted_by_eV": {"-0.2": 11.1, "-0.1": 10.7, "+0.1": 12.0, "+0.2": 11.6}, "conductivity_over_the_bulk's_if_all_states_had_one_lifetime": 0.604}}, "density_of_states_at_the_chemical_potential_per_eV_and_atom_of_the_conductor": 0.594, "the_bulk's_density_of_states": 0.428, "mean_of_the_two_faces'_work_functions_eV": 4.8, "adsorption_energy_eV_per_atom": -3.82}, "PBEsol+SOC": {"lengths_scaled_by": 0.9949, "ballistic_conductance_along": {"[1-1-1]": {"in_quanta_of_2e2_over_h_per_nm_of_width": 11.8, "per_area_of_the_cross_section_per_fOhm_m2": 0.821, "the_bulk's_per_fOhm_m2": 0.869, "over_the_bulk's": 0.945, "over_the_bare_film's": 0.732, "quanta_with_the_chemical_potential_shifted_by_eV": {"-0.2": 10.9, "-0.1": 10.9, "+0.1": 12.5, "+0.2": 12.6}, "conductivity_over_the_bulk's_if_all_states_had_one_lifetime": 0.62}, "[001]": {"in_quanta_of_2e2_over_h_per_nm_of_width": 10.8, "per_area_of_the_cross_section_per_fOhm_m2": 0.753, "the_bulk's_per_fOhm_m2": 0.89, "over_the_bulk's": 0.846, "over_the_bare_film's": 0.671, "quanta_with_the_chemical_potential_shifted_by_eV": {"-0.2": 10.8, "-0.1": 10.5, "+0.1": 11.2, "+0.2": 11.0}, "conductivity_over_the_bulk's_if_all_states_had_one_lifetime": 0.589}}, "density_of_states_at_the_chemical_potential_per_eV_and_atom_of_the_conductor": 0.59, "the_bulk's_density_of_states": 0.411}}, "agreement_on_the_conductance_per_area": {"[1-1-1]": {"range_across_methods_as_percent_of_their_mean": 7, "it_is": "within 3% of the bulk's in at least one method"}, "[001]": {"range_across_methods_as_percent_of_their_mean": 10, "it_is": "below the bulk's in every method"}}, "inside_the_film": {"about": "In r²SCAN. The shares of the conductance along [1-1-1] weigh each state by its projections on the atoms' spheres, which favour d orbitals.", "layers": 5, "spacings_of_the_top_layers_in_the_bulk_and_here_A": [[2.244, 2.2], [2.244, 2.251], [2.244, 2.251]], "the_cover": {"atoms_per_nm2": 7.0, "height_over_the_conductor's_highest_atom_A": 1.16, "bonds_within_1.25_times_its_shortest_A": {"W": [2.01, 2.1, 2.1]}, "percent_of_the_conductance": 1.6}, "percent_of_the_conductance_by_layer_from_the_top": [["W2", 22.6], ["W2", 13.7], ["W2", 14.7], ["W2", 13.9], ["W2", 33.6]]}, "structure_in_r²SCAN": {"repeat_A": [[1.8318, 2.5906, 0.0], [-3.6636, 2.5906, 0.0]], "currents'_directions": {"[1-1-1]": [1.0, 0.0, 0.0], "[001]": [0.577, 0.816, 0.0]}, "atoms_A": [["W", 0.12, -0.036, 7.617], ["W", 1.035, 1.259, 9.789], ["W", 0.117, -0.034, 12.021], ["W", 1.013, 1.275, 14.295], ["W", 0.076, -0.005, 16.427], ["W", -0.793, 2.552, 7.62], ["W", 0.119, 3.85, 9.773], ["W", -0.8, 2.557, 12.043], ["W", 0.092, 3.869, 14.271], ["W", -0.881, 2.614, 16.538], ["O", -1.197, 0.895, 17.699]]}, "run_times": ["r²SCAN relaxation of a bulk crystal, in VASP, 2 runs (1 atoms): 13 to 32 s each on 16 vCPUs (AMD EPYC, Intel Xeon).", "r²SCAN bands of a bulk crystal, in VASP (1 atoms): 272 s on 16 vCPUs (AMD EPYC).", "PBEsol relaxation of a bulk crystal, in VASP, 2 runs (1 atoms): 5 to 12 s each on 16 vCPUs (AMD EPYC).", "PBEsol bands of a bulk crystal, in VASP (1 atoms): 67 s on 16 vCPUs (Intel Xeon).", "RPBE relaxation of a bulk crystal, in VASP, 2 runs (1 atoms): 11 to 16 s each on 16 vCPUs (AMD EPYC, Intel Xeon).", "RPBE bands of a bulk crystal, in VASP (1 atoms): 48 s on 16 vCPUs (Intel Xeon).", "PBEsol bands with spin–orbit coupling of a bulk crystal, in VASP (1 atoms): 193 s on 16 vCPUs (Intel Xeon).", "PBEsol relaxation of a film, in VASP, 9 runs (5 to 11 atoms): 85 to 1,960 s each on 16 vCPUs (AMD EPYC, Intel Xeon).", "r²SCAN relaxation of a film, in VASP, 2 runs (5 to 11 atoms): 196 to 1,198 s each on 16 vCPUs (AMD EPYC).", "r²SCAN single point of a film, in VASP, 5 runs (5 to 11 atoms): 135 to 1,021 s each on 16 vCPUs (AMD EPYC, Intel Xeon).", "r²SCAN bands of a film, in VASP, 2 runs (5 to 11 atoms): 1,572 to 2,842 s each on 16 vCPUs (AMD EPYC, Intel Xeon).", "r²SCAN single point of a bulk crystal, in VASP (1 atoms): 51 s on 16 vCPUs (Intel Xeon).", "PBEsol bands of a film, in VASP, 2 runs (5 to 11 atoms): 620 to 1,068 s each on 16 vCPUs (AMD EPYC).", "PBEsol single point of a bulk crystal, in VASP (1 atoms): 38 s on 16 vCPUs (Intel Xeon).", "RPBE bands of a film, in VASP, 2 runs (5 to 11 atoms): 706 to 1,121 s each on 16 vCPUs (AMD EPYC).", "RPBE single point of a bulk crystal, in VASP (1 atoms): 40 s on 16 vCPUs (Intel Xeon).", "PBEsol bands with spin–orbit coupling of a film, in VASP, 2 runs (5 to 11 atoms): 2,676 to 2,866 s each on 16 vCPUs (Intel Xeon).", "r²SCAN relaxation of a molecule, in VASP, 2 runs (2 atoms): 24 to 63 s each on 16 vCPUs (AMD EPYC).", "r²SCAN single point of a molecule, in VASP (2 atoms): 34 s on 16 vCPUs (AMD EPYC).", "PBEsol single point of a film, in VASP (5 atoms): 66 s on 16 vCPUs (Intel Xeon).", "PBEsol relaxation of a molecule, in VASP, 2 runs (2 atoms): 14 to 30 s each on 16 vCPUs (AMD EPYC).", "PBEsol single point of a molecule, in VASP (2 atoms): 14 s on 16 vCPUs (AMD EPYC).", "RPBE single point of a film, in VASP (5 atoms): 89 s on 16 vCPUs (AMD EPYC).", "RPBE relaxation of a molecule, in VASP, 2 runs (2 atoms): 17 to 28 s each on 16 vCPUs (AMD EPYC).", "RPBE single point of a molecule, in VASP (2 atoms): 13 s on 16 vCPUs (AMD EPYC)."]}